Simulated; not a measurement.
{"formula": "Ba3B2Se6", "space_group": "C2/m", "property": "orbital make-up of the electronic states", "method": {"name": "r²SCAN+rVV10, with Löwdin's projections of the states", "program": "our DFT code", "known_error": "In our tests on 61 crystals, our DFT code and VASP agreed within 0.05 eV on a centre and 1 point on a share nine times in ten, but another choice of orbitals often changes a share by 10 to 60% of itself, and typically moves a centre by 0.1 eV, or by 0.3 for an early metal's d and 0.7 for a metal's p."}, "notes": ["Our DFT code projects the states on free atoms' orbitals, made orthogonal by Löwdin's method, and our own script averages over energy, so counts and shares are approximate.", "A shell's centre is the mean energy of the middle 80% of its filled states, over all its element's atoms, and its marks are the means around their 10% and 90% points. Its count includes its share of the bonds, so a formally empty shell has one too.", "Energies are from the valence-band top, and states are counted down to −17 eV. A shell may have gaps between its marks, so its centre is a mean and needn't be a level. Weight in a distant band can pull a mark far out, and the centre too.", "The shares of the highest filled and the lowest empty state are means over any states that are degenerate with them. Those within 0.3 eV can differ, since a flatter band nearby can outweigh that state.", "The rest of the states lies in shells that aren't named, such as most elements' outer s, or in no orbital, as between the atoms. Most metals' empty p shells aren't projected on, so their neighbours' counts and shares take in part of that weight.", "The empty d shell of Ba is projected on for the shares, and not for the counts.", "The d shell of Ba is wide enough to take in part of the neighbours' states, so its weight in the filled states can be too high.", "These states are calculated without spin–orbit coupling, which would split Ba 5p and Se 4p.", "The remaining notes are on the crystal's structure and ground state.", "The gap in r²SCAN+rVV10 is typically 20 to 30% too narrow, by our tests."], "structure": {"cell": {"a": 7.555, "b": 6.951, "c": 12.631, "beta": 101.15}, "sites": [["Ba", "2a", 0, 0, 0], ["Ba", "4i", 0.165, 0, 0.3529], ["B", "4i", 0.2558, 0, 0.7625], ["Se", "4i", 0.3099, 0, 0.6143], ["Se", "8j", 0.1976, 0.2396, 0.8264]], "relaxed_in": "r²SCAN+rVV10", "starting_structure": "a calculated one from the Alexandria database"}, "values": {"filled_shells": {"Ba 5p": {"electrons_per_atom": 6.0, "centre_eV": -12.85, "lower_mark_eV": -13.5, "upper_mark_eV": -12.1}, "B 2p": {"electrons_per_atom": 2.3, "centre_eV": null, "lower_mark_eV": null, "upper_mark_eV": -2.5}, "Se 4p": {"electrons_per_atom": 4.8, "centre_eV": -2.17, "lower_mark_eV": -5.0, "upper_mark_eV": -0.7}}, "shares_within_0.3_eV_of_the_valence_band_top_percent": {"Se 4p": 91, "Ba 5d": 7, "B 2p": 1, "the rest": 2}, "shares_within_0.3_eV_of_the_conduction_band_bottom_percent": {"B 2p": 37, "Ba 5d": 33, "Se 4p": 18, "the rest": 11}, "shares_of_the_highest_filled_state_percent": {"Se 4p": 95, "Ba 5d": 3, "the rest": 1}, "shares_of_the_lowest_empty_state_percent": {"Ba 5d": 37, "B 2p": 36, "Se 4p": 20, "the rest": 7}}, "ground_state": {"method": "r²SCAN+rVV10", "program": "our DFT code", "energy_above_hull_meV_per_atom": 68, "magnetic_order": "none"}, "notes_on_the_results": {"notes": ["Part of B 2p lies far down, among the s bands, which pull its lower mark down to −12.9 eV, and can pull its centre too, which comes out at −5.83 eV, so neither is given as a value.", "The highest energy at which Ba 5p holds most of the states is −12.40 eV, with no empty range between that and the next filled states."]}, "run_times": {"this_property": ["Our DFT code, r²SCAN+rVV10 single point with density of states, 2 runs (11 atoms, 75 k-points, 605-point k-mesh for the density of states): 29 to 30 s each on 16 vCPUs (AMD EPYC).", "Of these, the runs added for the analysis of the shells (methods run: r²SCAN+rVV10) used 7.7 vCPU-minutes.", "Of these, the runs added for the analysis of the band edges (methods run: r²SCAN+rVV10) used 8.0 vCPU-minutes.", "A calculation may also rest on runs that weren't added for it."]}}